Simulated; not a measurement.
{"formula": "Au5In", "space_group": "C2/m", "property": "Mössbauer parameters", "of": {"nucleus": "197Au"}, "method": {"name": "r²SCAN", "program": "dft", "known_error": "Those of linear gold(I) were 11 to 38% too small, and those of square-planar gold(III) up to 1.9 mm/s off, most of all where the measured one is near zero."}, "notes": ["Spin–orbit coupling is left out, which can move the gradients at and beside Au and In. In our tests it moved some heavy elements' by next to nothing, and Bi's in Bi₂Se₃ by over half.", "Where the asymmetry is near 1, the signs and Vzz's axis say little."], "values": {"sites": {"Au1": {"isomer_shift_mm_per_s": null, "quadrupole_splitting_mm_per_s": 0.85, "Vzz_1e21_V_per_m2": 7.81, "asymmetry": 0.37, "Vzz_axis": "towards a neighbouring In"}, "Au2": {"isomer_shift_mm_per_s": null, "quadrupole_splitting_mm_per_s": 0.52, "Vzz_1e21_V_per_m2": 4.31, "asymmetry": 0.91, "Vzz_axis": "at 65° to its shortest bond (to Au)"}, "Au3": {"isomer_shift_mm_per_s": null, "quadrupole_splitting_mm_per_s": -0.65, "Vzz_1e21_V_per_m2": -6.02, "asymmetry": 0.28, "Vzz_axis": "at 90° to its shortest bond (to In)"}}}, "structure": {"cell": {"a": 9.423, "b": 4.133, "c": 5.91, "beta": 109.4}, "sites": [["Au", "2a", 0, 0, 0], ["Au", "4i", 0.3295, 0, 0.669], ["Au", "4i", 0.3379, 0, 0.1674], ["In", "2c", 0, 0, 0.5]], "relaxed_in": "r²SCAN", "starting_structure": "a calculated one from the Alexandria database"}, "ground_state": {"method": "r²SCAN", "program": "dft", "energy_above_hull_meV_per_atom": 5, "magnetic_order": "none"}, "notes_on_the_results": {"notes": ["The parameters are for atoms at rest. Velocities are for the γ ray of 77.3 keV. The splitting has the sign of eQVzz, for the ground level's tabulated quadrupole moment Q of +547 mb (Stone, IAEA, INDC(NDS)-0833, 2021). A site's number counts its element's sites in the structure's order.", "At Au1 the isomer shift comes out as −0.53 mm/s.", "At Au2 the isomer shift comes out as −0.16 mm/s.", "At Au3 the isomer shift comes out as −0.30 mm/s.", "By Löwdin's projections in the DFT code, Au1's d orbitals hold 9.75 electrons, and dxy + dx²−y² − (dxz + dyz)/2 − dz² is +0.04, with z along the axis of Vzz; Au2's d orbitals hold 9.74 electrons, and dxy + dx²−y² − (dxz + dyz)/2 − dz² is +0.02, with z along the axis of Vzz; Au3's d orbitals hold 9.75 electrons, and dxy + dx²−y² − (dxz + dyz)/2 − dz² is −0.02, with z along the axis of Vzz. These counts move charge from anions to cations, so they compare only between sites with like neighbours, and to about 0.03 electron. A positive imbalance makes Vzz more positive, but uneven p orbitals, which aren't counted, often outweigh it.", "The isomer shift is against a source in Pt, from the density at the nucleus by a straight line that is fitted to the measured shifts of 12 sites. It misses those by nearly a fifth of their range, so the shift isn't given as a value.", "The remaining notes are on the crystal's structure and ground state.", "The crystal's relaxation began in space group Cm with 6 atoms in the primitive cell, and ended within 0.03 Å of the higher symmetry of space group C2/m."]}, "run_times": {"this_property": ["r²SCAN single point with electric field gradients (6 atoms, 3,840 k-points): 62 s on 16 vCPUs (Intel Xeon).", "r²SCAN single point with electric field gradients on a coarser k-mesh as a check (6 atoms, 1,755 k-points): 39 s on 4 vCPUs (Intel Xeon).", "r²SCAN single point (6 atoms, 972 k-points): 18 s on 16 vCPUs (Intel Xeon).", "Together these used 24 vCPU-minutes."]}}